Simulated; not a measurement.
{"stack_from_the_bottom_up": "Ru(0001) | about 7.5 B atoms per nm² | Ru(0001)", "subject": "The electrical resistance and the adhesion of a join that holds foreign atoms, such as an etch, a precursor or the air leaves, as at the floor of a via in a chip's wiring.", "series": ["Conductors on both sides of about 7.5 B atoms per nm² (what changes is the conductor)", "B between two crystals of Ru(0001) (what changes is its amount)", "About 7.5 foreign atoms per nm² between two crystals of Ru(0001) (what changes is their element)"], "method": {"structure": "Plane-wave PAW r²SCAN in our DFT code, at 0 K, with a smooth cutoff centred on 450 eV and no spin–orbit coupling. The slab has 94 atoms and 57 Å², with vacuum beyond it and a dipole correction. Its crystals share one plane lattice, at which each bulk was relaxed along the normal. Each lead's outer planes keep that bulk's spacing, and the upper ones move as one block. The rest was relaxed with 12 k-points in the plane and 0.2 eV of Gaussian smearing, without spin.", "search": "The learned potentials PET-MAD-XS and PET-MAD proposed forms, in 1,035 relaxations and short anneals. Those varied each crystal's translation and twin, the foreign atoms' places, and the number of each lead's atoms at its face (by whole formula units), which come from or go to its bulk. 2 of 4 independent searches ended within 0.01 J/m² of PET-MAD's lowest. r²SCAN relaxed 13 forms, and the lowest that kept both leads' crystals whole is given, whose start PET-MAD had put 0.08 J/m² over its own. The faces, their orientation and the repeat were chosen, and the foreign atoms were kept at the join and from forming a gas's molecules, so their loss wasn't tried.", "resistance": "Landauer transmission at zero bias between two semi-infinite perfect crystals, from plane-wave PAW DFT in our DFT code, in r²SCAN, PBEsol and LAK (the meta-GGA of Lebeda, Aschebrock and Kümmel), all on one structure. The junction's potential comes from a slab of 193 atoms, with about 15 Å or more of each crystal, k-points that span 38 Å or more, a Gaussian smearing of 0.1 eV and no search for lower electronic states. Each crystal's potential comes from a bulk run of its own. The plane waves fade out smoothly around 450 eV in r²SCAN, 360 eV in PBEsol and 570 eV in LAK. The conductance per area, G, is averaged over the electrons' energies at 300 K, with the atoms at rest, and is summed over 100 inequivalent k-points in r²SCAN, on a fixed mesh of 14×14. With G₁ and G₂ the perfect crystals' ballistic conductances, the specific resistance is 1/G − (1/G₁ + 1/G₂)/2, a formula that takes the arriving electrons' directions to be randomised. 1 fΩ m² is 10⁻¹⁵ Ω m².", "adhesion": "The work of separation is the least that was found for a cut at the join, with the foreign atoms free to take any place on either face, so a fast crack may need more. The leads' atoms only relax after each such move, though that can rebuild a face. None comes from or goes to the bulk on parting, so the faces keep any vacancies of the join. The potentials relaxed 1,291 partings, and r²SCAN their best 6. Those came from two independent searches, whose works differed by 0.11 J/m² (2.2%). They tried other places for the foreign atoms only in cuts that ran among them or within about a plane of the nearest, though then from any depth, and only relaxed the other cuts. Each half keeps the stack's plane lattice, and was shaken and relaxed by r²SCAN, with no other search for reconstructions. The energies are single points with 28 k-points and 0.15 eV of smearing, extrapolated to none, each with a search for lower electronic states, which tries other magnetic orders in r²SCAN only. PBEsol and RPBE use r²SCAN's structures, scaled evenly to their own mean volume of the two leads."}, "checks_and_errors": {"resistance": "This method missed its lab check. On sharp joins of 27 pairs of elemental metals, the main method differed from the resistances measured in cold, mostly sputtered multilayers by a factor of 1.8 on average, with 16 too high, and several off by over threefold. A magnet counted by a quarter of the sum of its two spins' resistances. Without the 4 pairs that mix most in those samples the mean factor was 1.6. Where two pairs' measurements differ by over 75%, it ordered them rightly 83% of the time. Through a layer of h-BN it was many orders of magnitude under the one measurement, whose transferred sheet may not have been in clean contact. We found no usable measurement for a conducting liner, a residue or a compound's join. As a second code, SIESTA with TBtrans repeated 88 of our smaller junctions in PBEsol, on the same structures and by the same formula. Of those, 53 had a liner or residue, and 81 were drawn at random. It gave no result on 2 more. It hadn't finished 2 more. Our DFT code's whole resistance differed from SIESTA's by a median 1.9%, and by at most 17%.", "adhesion": "Works of adhesion missed our lab check, on 12 similar pairs, nearly all with Cu. Clean cells at 0 K differed from the measurements, most of which were made hot, by 99% of their size on average (10 too high).", "our_tests_of_these_stacks": "In 12 stacks, longer leads with refined k-points moved the resistance by under 4%, but by 9% through graphene. In eight, denser k-points moved the work by under 1%. The structure is far less sure. Nearly tied forms have differed twofold in resistance. In ten such joins a repeat of 1.6 to 2 times the area, with nearly the same amount, changed the resistance by a median 11% and by up to 33%. It changed the work by a median 11% and by up to 43%, except that the weakest join's doubled. Those changes include any misses of the searches. In 12 drawn at random, a search of twice the effort from another seed ended over 0.01 J/m² lower twice and higher twice, by up to 0.09 J/m² (about 4% of a typical work). ", "limits": "A join with foreign atoms is in the lowest form that was found with the conductors' faces free to rearrange, and not as a process would leave it. Leads of one conductor are aligned or twinned, so their clean join has no ordinary grain boundary and little or no resistance, whereas two conductors' has its own. The repeat is too small for wide islands. Semilocal functionals can make an oxide or a halide conduct too well."}, "layers_in_r²SCAN": {"lower Ru": {"crystal": "hcp", "surface_cells": 9, "principal_strains_in_the_plane_percent": [0.0, 0.0], "strain_along_the_normal_percent": 0.0}, "B": {"atoms": {"B": 4}, "atoms_per_nm2": 7.0, "range_of_their_heights_A": 0.0}, "upper Ru": {"crystal": "hcp", "surface_cells": 9, "principal_strains_in_the_plane_percent": [0.0, 0.0], "strain_along_the_normal_percent": 0.0, "least_angle_between_its_closest_rows_and_those_of_the_crystal_below_deg": 0}, "the_conductor's_atoms_at_the_join_beyond_two_perfect_faces": 0}, "resistance": {"by_method": {"r²SCAN": {"specific_resistance_fOhm_m2": 0.511, "conductance_per_fOhm_m2": 0.9093, "perfect_crystal's_ballistic_conductance_per_fOhm_m2": 1.7, "percent_of_channels_reflected": 46.4, "change_in_the_resistance_on_every_other_k_point_percent": 1.5}, "PBEsol": {"specific_resistance_fOhm_m2": 0.498, "conductance_per_fOhm_m2": 0.9174, "perfect_crystal's_ballistic_conductance_per_fOhm_m2": 1.69, "percent_of_channels_reflected": 45.7, "change_in_the_resistance_on_every_other_k_point_percent": 1.8}, "LAK": {"specific_resistance_fOhm_m2": 0.531, "conductance_per_fOhm_m2": 0.8954, "perfect_crystal's_ballistic_conductance_per_fOhm_m2": 1.71, "percent_of_channels_reflected": 47.6, "change_in_the_resistance_on_every_other_k_point_percent": 0.8}}, "range_across_methods_as_percent_of_their_mean": 6.4, "what_it_adds_to_a_via_of_10_by_10_nm_in_r²SCAN_ohm": 5.11}, "adhesion": {"the weakest cut": {"work_of_separation_J_m2": {"r²SCAN": 5.12, "PBEsol": 5.54, "RPBE": 4.41}, "B_atoms_on_each_half": {"lower": 3, "upper": 1}, "outer_layers_of_each_relaxed_half_ending_at_its_face": {"lower": "9 Ru / 9 Ru / 3 B", "upper": "9 Ru / 9 Ru / 1 B"}, "work_functions_of_the_parted_faces_in_r²SCAN_eV": {"lower half": 5.27, "upper half": 5.23}, "bonds_that_formed_on_parting": {"B-B": 2}}}, "other_low_forms": [{"r²SCAN_energy_over_the_given_form_J_m2": 0.021, "r²SCAN_specific_resistance_fOhm_m2": 0.467}, {"r²SCAN_energy_over_the_given_form_J_m2": 0.036, "r²SCAN_specific_resistance_fOhm_m2": 0.466}], "with_copper_for_comparison": {"Cu(111) | about 7.5 B atoms per nm² | Cu(111)": {"specific_resistance_fOhm_m2": {"r²SCAN": 0.353, "PBEsol": 0.345, "LAK": 0.369}, "work_of_separation_J_m2": {"r²SCAN": 2.71, "PBEsol": 2.92, "RPBE": 1.92}, "notes": ["On parting, 10 Cu of the leads moved by over 1 Å (up to 1.4), and the work includes whatever that rebuilding gains."]}}, "bonds_and_charges_in_r²SCAN": {"B": {"its_atoms": {"B": {"atoms": 4, "mean_bader_charge_e": -0.09}}, "their_neighbours": {"B-B": {"shortest_A": 2.75}, "B-Ru": {"shortest_A": 2.04, "within_2.75_A": {"for_each_atom": 6.0, "mean_A": 2.06}}}, "the_leads'_atoms_that_it_touches_beyond_that_range": {"Ru": {"atoms": 18, "mean_bader_charge_e": 0.01}}}, "the leads' deeper relaxed planes": {"lower Ru": {"Ru": {"atoms": 18, "mean_bader_charge_e": 0.0}}, "upper Ru": {"Ru": {"atoms": 18, "mean_bader_charge_e": 0.0}}}, "net_bader_charge_e_per_nm2": {"B": -0.7}}, "notes": ["From the bottom up, the repeat's layers of atoms around the B are 9 Ru / 9 Ru / 4 B / 9 Ru / 9 Ru, with 2.1, 1.3, 1.3 and 2.1 Å between their mean heights. The plane there that the fewest bonds between the leads' atoms cross has 22% as many as in the lower crystal, counting a bond as fading from 2.72 to 3.04 Å."], "structure": {"about": "The relaxed slab. Its first 18 atoms and its next 18 are perfect crystal, which the lower and the upper lead continue.", "cell_A": [[8.1127, 0.0, 0.0], [-4.0563, 7.0258, 0.0], [0.0, 0.0, 33.0]], "atoms_A": [["Ru", 0.0, 0.0, 8.631], ["Ru", -1.352, 2.342, 8.631], ["Ru", -2.704, 4.684, 8.631], ["Ru", 2.704, 0.0, 8.631], ["Ru", 1.352, 2.342, 8.631], ["Ru", 0.0, 4.684, 8.631], ["Ru", 5.408, 0.0, 8.631], ["Ru", 4.056, 2.342, 8.631], ["Ru", 2.704, 4.684, 8.631], ["Ru", -2.704, 6.245, 6.5], ["Ru", 0.0, 1.561, 6.5], ["Ru", -1.352, 3.903, 6.5], ["Ru", 0.0, 6.245, 6.5], ["Ru", 2.704, 1.561, 6.5], ["Ru", 1.352, 3.903, 6.5], ["Ru", 2.704, 6.245, 6.5], ["Ru", 5.408, 1.561, 6.5], ["Ru", 4.056, 3.903, 6.5], ["Ru", 2.703, 0.007, 23.945], ["Ru", 1.351, 2.349, 23.945], ["Ru", -0.001, 4.691, 23.945], ["Ru", 5.407, 0.007, 23.945], ["Ru", 4.055, 2.349, 23.945], ["Ru", 2.703, 4.691, 23.945], ["Ru", -0.001, 0.007, 23.945], ["Ru", -1.353, 2.349, 23.945], ["Ru", -2.705, 4.691, 23.945], ["Ru", 1.351, 0.788, 26.076], ["Ru", -0.001, 3.13, 26.076], ["Ru", -1.353, 5.472, 26.076], ["Ru", 4.055, 0.788, 26.076], ["Ru", 2.703, 3.13, 26.076], ["Ru", 1.351, 5.472, 26.076], ["Ru", 6.76, 0.788, 26.076], ["Ru", 5.407, 3.13, 26.076], ["Ru", 4.055, 5.472, 26.076], ["Ru", -2.654, 6.268, 14.988], ["Ru", -0.045, 1.599, 14.989], ["Ru", -1.27, 3.86, 15.034], ["Ru", -0.083, 6.2, 15.036], ["Ru", 2.792, 1.526, 15.045], ["Ru", 1.349, 4.002, 15.034], ["Ru", 2.696, 6.193, 14.989], ["Ru", 5.396, 1.66, 15.045], ["Ru", 3.977, 3.851, 15.044], ["Ru", -0.001, 0.002, 12.886], ["Ru", 6.748, 2.344, 12.911], ["Ru", 5.404, 4.676, 12.866], ["Ru", 2.711, 0.011, 12.911], ["Ru", 1.36, 2.345, 12.865], ["Ru", -0.001, 4.686, 12.908], ["Ru", 5.402, 0.008, 12.865], ["Ru", 4.055, 2.344, 12.919], ["Ru", 2.708, 4.675, 12.911], ["Ru", -2.702, 6.246, 10.751], ["Ru", -0.001, 1.565, 10.751], ["Ru", -1.352, 3.903, 10.756], ["Ru", -0.002, 6.247, 10.756], ["Ru", 2.706, 1.563, 10.742], ["Ru", 1.352, 3.906, 10.756], ["Ru", 2.702, 6.245, 10.751], ["Ru", 5.407, 1.564, 10.742], ["Ru", 4.055, 3.902, 10.742], ["Ru", 1.403, 0.766, 17.587], ["Ru", -0.08, 3.183, 17.532], ["Ru", -1.264, 5.508, 17.531], ["Ru", 3.973, 0.834, 17.54], ["Ru", 2.787, 3.174, 17.542], ["Ru", 1.34, 5.374, 17.531], ["Ru", 6.752, 0.841, 17.587], ["Ru", 5.405, 3.032, 17.542], ["Ru", 4.012, 5.435, 17.587], ["Ru", 2.711, -0.003, 19.665], ["Ru", 1.348, 2.358, 19.71], ["Ru", -0.002, 4.69, 19.657], ["Ru", 5.402, 0.0, 19.711], ["Ru", 4.055, 2.348, 19.668], ["Ru", 2.691, 4.69, 19.665], ["Ru", -0.001, 0.007, 19.69], ["Ru", -1.349, 2.359, 19.665], ["Ru", -2.697, 4.689, 19.711], ["Ru", 1.353, 0.788, 21.825], ["Ru", -0.002, 3.131, 21.834], ["Ru", -1.351, 5.471, 21.834], ["Ru", 4.054, 0.787, 21.82], ["Ru", 2.704, 3.13, 21.82], ["Ru", 1.35, 5.469, 21.834], ["Ru", 6.758, 0.789, 21.826], ["Ru", 5.408, 3.128, 21.82], ["Ru", 4.055, 5.469, 21.825], ["B", -2.682, 4.647, 16.288], ["B", 1.374, 2.387, 16.288], ["B", 5.362, 0.004, 16.288], ["B", 0.0, 0.004, 16.288]]}, "run_times": ["r²SCAN relaxation of a bulk crystal, in our DFT code (2 atoms): 7 s on 8 vCPUs (AMD EPYC).", "r²SCAN relaxation of the bulk crystals on their common plane lattice, in our DFT code (2 atoms): 11 s on 8 vCPUs (AMD EPYC).", "search for the stack's forms with the learned potentials PET-MAD-XS and PET-MAD, 4 runs (92 to 94 atoms): 703 to 1,929 s each on 16 vCPUs (AMD EPYC).", "r²SCAN relaxation of the stack, in our DFT code, 13 runs (91 to 94 atoms): 14 to 27 s each on one H200.", "r²SCAN single point of a strained bulk crystal, in our DFT code (2 atoms): 19 s on 8 vCPUs (AMD EPYC).", "r²SCAN single point, in our DFT code, 5 runs (46 to 94 atoms): 21 to 47 s each on one H200.", "search for the weakest cut with the learned potentials PET-MAD-XS and PET-MAD, 2 runs (94 atoms): 128 to 179 s each on 16 vCPUs (AMD EPYC).", "r²SCAN relaxation of one of the parted halves, in our DFT code, 12 runs (45 to 49 atoms): 8 to 11 s each on one H200.", "PBEsol relaxation of a bulk crystal, in our DFT code (2 atoms): 10 s on 8 vCPUs (AMD EPYC).", "PBEsol single point, in our DFT code, 3 runs (46 to 94 atoms): 14 to 21 s each on one H200.", "RPBE relaxation of a bulk crystal, in our DFT code (2 atoms): 7 s on 8 vCPUs (AMD EPYC).", "RPBE single point, in our DFT code, 3 runs (46 to 94 atoms): 13 to 22 s each on one H200.", "r²SCAN transmission in our DFT code, 3 runs (193 atoms): 92 to 96 s each on one H200.", "PBEsol transmission in our DFT code (193 atoms): 82 s on one H200.", "LAK transmission in our DFT code (193 atoms): 123 s on one H200."]}